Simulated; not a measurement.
{"formula": "Ba3Sb", "space_group": "P2_1/m", "property": "one free layer's structure and bands, and the energy to peel it off the crystal", "method": {"name": "r²SCAN+rVV10", "program": "dft", "known_error": "Layers with moments or a Hubbard U are all but untested against measurement, and in our tests of r²SCAN+rVV10 on others its exfoliation energies lay within the wide scatter of measurements for three crystals and 35% under the one measurement for a fourth, and of gapless layers only graphene has been compared, whose work function it put 0.3 eV too low."}, "notes": ["Energies are for each Å² that the layer has in the crystal.", "The layer's values leave out spin–orbit coupling.", "r²SCAN can give a metal moments that the real one lacks, so the layer's may be false, and so may the bands that it has with them.", "The layer was relaxed with about 14 Å of vacuum between its images, keeping its symmetry, and wasn't tested for distortions or unstable vibrations. Its cell is converged to about 0.3% by its stress, with any steps made between relaxations in fixed cells.", "The space group and the ground state are the bulk crystal's, as are the sizes of the errors in the later notes, though their warnings about the method hold for the layer too."], "caution": "Some of these results are doubtful; see the notes after them.", "structure": {"free_layer": {"layer_group_in_its_standard_setting": "p2_1/m11", "cell": {"a": 4.613, "b": 8.132, "gamma": 90.0}, "columns": ["element", "x", "y", "height_Å"], "atoms": [["Ba", 0.25, 0.5407, -3.942], ["Ba", 0.25, 0.0765, -3.605], ["Ba", 0.75, 0.7377, -0.538], ["Ba", 0.25, 0.2623, 0.538], ["Ba", 0.75, 0.9235, 3.605], ["Ba", 0.75, 0.4593, 3.942], ["Sb", 0.75, 0.3312, -1.995], ["Sb", 0.25, 0.6687, 1.995]], "relaxed_in": "r²SCAN+rVV10"}, "bulk_crystal": {"cell": {"a": 8.356, "b": 4.652, "c": 11.639, "beta": 105.73}, "sites": [["Ba", "2e", 0.031, 0.25, 0.3179], ["Ba", "2e", 0.5806, 0.25, 0.3552], ["Ba", "2e", 0.7144, 0.25, 0.9586], ["Sb", "2e", 0.2783, 0.25, 0.8196]], "relaxed_in": "r²SCAN+rVV10", "starting_structure": "a calculated one from the Alexandria database"}}, "values": {"exfoliation_energy_meV_per_Å2": 42.0, "exfoliation_energy_meV_per_atom": 204, "layer_band_gap_eV": 0.0, "layer_states_at_fermi_level_per_eV_per_atom": 0.64, "layer_work_function_eV": 2.7, "layer_magnetic_order": "ferromagnetic", "layer_net_moment_μB_per_formula_unit": 0.8, "layer_thickness_between_outermost_nuclei_Å": 7.88, "layer_strain_when_freed_percent": {"least": -2.7, "greatest": -0.8}, "layer_spacing_in_the_crystal_Å": 11.2, "shortest_contact_between_layers_Å": 4.59}, "ground_state": {"method": "r²SCAN+rVV10", "program": "dft", "energy_above_hull_meV_per_atom": 100, "magnetic_order": "ferrimagnetic", "kind_of_order_is_decided_in_this_method": false}, "notes_on_the_results": {"notes": ["Those differ slightly, which adds to the error of any difference between the runs, and can by itself fail a check.", "The free layer keeps the order of spins that it has within the crystal, though the crystal as a whole is ferrimagnetic, and no other was tried.", "The shortest contact between the crystal's layers is Ba–Ba, which may be partly a chemical bond, unlike those in the van der Waals crystals of our tests.", "The remaining notes are on the crystal's structure and ground state.", "Another structure of this formula, one from Alexandria in space group Pnma, lies 51 meV per atom below the crystal.", "The magnetic order is undecided, since a rougher run with opposed spins, which are slight within the atomic spheres, ended near or below parallel spins and wasn't followed up. DFT often gives a metal weak moments that the real one lacks, so this one's may not be real.", "In the search of magnetic orders, one start lost its moments as it relaxed, and ended about 15 meV per atom below the ground state that is given, in another structure. So the crystal has a lower form."]}, "run_times": {"this_property": ["r²SCAN+rVV10 single point, 6 runs (8 atoms, 504 k-points, spin-polarised): 38 s to 2.9 min each on 16 vCPUs, summing to 9.5 min.", "r²SCAN+rVV10 single point, 3 runs (8 atoms, 84 k-points, spin-polarised, cell with vacuum): 2.0 to 6.5 min each on 16 vCPUs (AMD EPYC), summing to 14 min.", "r²SCAN+rVV10 relaxation in a fixed cell, with its SCF unconverged, 5 runs (8 atoms, 84 k-points, spin-polarised, cell with vacuum): 2.8 to 6.2 min each on 16 vCPUs, summing to 20 min.", "r²SCAN+rVV10 relaxation in a fixed cell, 5 runs (8 atoms, 84 k-points, spin-polarised, cell with vacuum): from 6.8 min (3 steps) to 12 min (6 steps) on 32 vCPUs (Intel Xeon), summing to 48 min.", "r²SCAN+rVV10 relaxation in a fixed cell, 2 runs (8 atoms, 84 k-points, spin-polarised, cell with vacuum, 7 steps): 12 to 20 min each on 16 vCPUs.", "r²SCAN+rVV10 single point with band energies, 3 runs (8 atoms, 84 k-points, spin-polarised, cell with vacuum): from 5.0 min (bands at 82 k-points) to 6.7 min (bands at 22 k-points) on 16 vCPUs, summing to 18 min.", "Together these used 51 vCPU-hours."]}}